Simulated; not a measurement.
{"formula": "K3Ca2HgF9", "space_group": "P-3m1", "property": "refractive index and optical absorption", "method": {"name": "r²SCAN by independent particles, moved to HSE06's gap, without excitons, local fields, phonons or spin–orbit coupling", "program": "dft", "known_error": "In our tests on 54 crystals with direct gaps over 1.2 eV, it missed the refractive index measured below the gap by 3% on average, while Abbe numbers were about a quarter too high, and absorption near the edge was often only half the measured."}, "notes": ["If p, d or f levels of Hg form a band edge, spin–orbit coupling mixes them, which can brighten a weak or forbidden transition, though not one that parity forbids.", "The onsets rest on HSE06's gap, which is too narrow in such halides, and leave out excitons, which lower a real edge and so take back part of that error. In our tests on five, that gap lay from 1.5 eV under the measured edge of absorption to 0.3 above it.", "The remaining notes are on the crystal's structure and ground state.", "The gap of a halide in r²SCAN is typically 25 to 35% too narrow, by our tests.", "With spin–orbit coupling a gap in r²SCAN is usually too narrow, so it needn't be nearer the real one than the gap without."], "caution": "Some of these results are doubtful; see the notes after them.", "values": {"refractive_index_at_long_wavelengths": 1.44, "electronic_permittivity": 2.08, "refractive_index_at_589_nm": 1.45, "birefringence_at_long_wavelengths": 0.001, "birefringence_at_589_nm": 0.001, "abbe_number": 73, "onset_of_direct_absorption_at_1_per_μm_eV": 7.05, "onset_above_band_gap_eV": 1.43, "onset_of_direct_absorption_at_10_per_μm_eV": 7.21, "direct_absorption_at_589_nm_per_μm": 0, "efficiency_of_an_ideal_solar_cell_0.5_μm_thick_by_direct_absorption_percent": 0.0}, "structure": {"cell": {"a": 6.295, "c": 7.709}, "sites": [["K", "1a", 0, 0, 0], ["K", "2d", "1/3", "2/3", 0.3546], ["Ca", "2d", "1/3", "2/3", 0.84], ["Hg", "1b", 0, 0, 0.5], ["F", "3e", 0.5, 0, 0], ["F", "6i", 0.1715, 0.8285, 0.6668]], "relaxed_in": "r²SCAN", "starting_structure": "a calculated one from the Alexandria database"}, "ground_state": {"method": "r²SCAN", "program": "dft", "energy_above_hull_meV_per_atom": 49, "magnetic_order": "none"}, "notes_on_the_results": {"notes": ["Every transition is moved up by 1.35 eV, which makes the least direct gap 5.67 eV, as in HSE06. The band gap in HSE06 is 5.61 eV, and without phonons nothing is absorbed between the two.", "The transition across r²SCAN's least direct gap, at Γ, is forbidden or nearly so: its Kane energy 2|p|²/m is under 0.01 eV. The first transition at that point whose mean Kane energy is 1 eV or more lies 1.39 eV higher.", "Direct absorption that is under 1 per μm, but can still matter in a thick piece, begins at the least direct gap of 5.67 eV.", "Up to 13 eV, the mean ε₂, smoothed by 0.1 eV, has peaks of 1.2 at 7.7 eV, 1.4 at 8.8 eV, 1.0 at 10.5 eV and 2.8 at 12.1 eV.", "Spin–orbit coupling, which is left out, narrows the least direct gap by 0.13 eV, and may move the onsets by as much."]}, "run_times": {"this_property": ["HSE06 single point with band energies (15 atoms, 18 k-points, bands at 2 k-points): 17 s on 16 vCPUs (Intel Xeon).", "r²SCAN single point with independent-particle optics (15 atoms, 100 k-points, 128 bands, k·p interpolation between the k-points): 56 s on 4 vCPUs (Intel Xeon).", "r²SCAN single point with independent-particle optics (15 atoms, 100 k-points, 1 k-point for the optics, 39 empty bands): 19 s on 4 vCPUs (Intel Xeon).", "Together these used 9.5 vCPU-minutes."]}}